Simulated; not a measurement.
{"formula": "Sr3Mn2ScO9", "space_group": "P-3m1", "property": "magnetic moments under pressure", "method": {"name": "r²SCAN+U (U = 1.7 eV on Mn), from cells of slightly less and more volume with the shape and atoms relaxed, at 0 K", "program": "dft", "known_error": "In our tests of r²SCAN on three strongly magnetic metals, the net moment's fall with pressure was within 12% of the measured one in two of them, but three times too small in YFe₂, and in 29 crystals whose d ln m/d ln V was 1 or more, another meta-GGA found no magnetic order in half, and typically differed by a factor of two in the rest."}, "notes": ["The remaining notes are on the crystal's structure and ground state.", "r²SCAN+U can choose the wrong magnetic order, or give one to a crystal that really has none."], "caution": "The crystal's structure or ground state is in some doubt; see the notes after the results.", "structure": {"cell": {"a": 5.504, "c": 6.763}, "sites": [["Sr", "1a", 0, 0, 0], ["Sr", "2d", "1/3", "2/3", 0.3268], ["Mn", "2d", "1/3", "2/3", 0.8339], ["Sc", "1b", 0, 0, 0.5], ["O", "3e", 0.5, 0, 0], ["O", "6i", 0.1743, 0.8257, 0.6782]], "relaxed_in": "r²SCAN+U (U = 1.7 eV on Mn)", "starting_structure": "a calculated one from the Alexandria database"}, "values": {"log_moment_slope_with_log_volume": 0.24, "hydrostatic_bulk_modulus_GPa": 167}, "ground_state": {"method": "r²SCAN+U", "program": "dft", "energy_above_hull_meV_per_atom": 17, "magnetic_order": "ferromagnetic"}, "notes_on_the_results": {"notes": ["With 2% less and more volume (steps of 0.02 in ln V), and the shape and atoms relaxed, in the same magnetic order, the pressure changes by +3.49 and −3.18 GPa, which is a bulk modulus of 167 GPa. Each 1% of volume changes a by 0.33% and c by 0.35%.", "The integral of the spin density's size, which is 0.50 μB per atom, changes by −0.46% when squeezed and by +0.50% when stretched, so d ln m/d ln V is 0.24. The net moment doesn't change.", "The remaining notes are on the crystal's structure and ground state.", "The Mn ions lie on a symmetry axis and, by a rough count from the net moment, may have their d level partly filled. Uniform strains that split it led to no clearly lower state, but no run started from a Jahn–Teller distortion that alternates from ion to ion. So r²SCAN+U could have missed a gap that needs such a distortion, or an order of the orbitals or charges.", "The ground state's Fermi level lies about 0.3 eV below a gap of about 1.5 eV, with 1 hole between them for every 15 atoms.", "The crystal comes out as a metal with its U, which suits insulators: a U favours moments, and an order of charges or orbitals that would open a gap can be missed."]}, "run_times": {"this_property": ["r²SCAN+U relaxation in a fixed cell, 5 runs (15 atoms, 486 k-points, spin-polarised): from 27 s (3 steps) to 50 s (4 steps) on 16 vCPUs (Intel Xeon), summing to 3.2 min."]}}